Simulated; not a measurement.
{"formula": "C6H18MnN4Se3Sn", "space_group": "P-1", "property": "magnetic ground state among collinear orders", "method": {"name": "r²SCAN+rVV10", "program": "dft", "known_error": "On insulators without a U in our tests, it told rightly whether a magnet has a net moment or is an antiferromagnet in 124 of 135, missed measured ordered moments by 0.4 μB on average, and gave an order to 9 of 22 that really have none. Its competing phases and elements may have used any of our builds. Put on one zero, their energies agreed within 0.13 meV per atom in nine of ten, but about one magnetic run in fifty ended in another state."}, "notes": ["The moments are spins alone, and a site's is that within a sphere whose radius is about 0.4 of its atom's shortest bond.", "The values with spin–orbit coupling rest on a further run, with no atom moved and the spins started along c. All the others leave it out.", "Without a U, the gap in r²SCAN+rVV10 of a compound with moments on an open d shell can be several times too narrow."], "caution": "Some of these results are doubtful; see the notes after them.", "values": {"magnetic_order": "antiferromagnetic", "kind_of_order_is_decided_in_this_method": true, "net_moment_μB_per_formula_unit": 0.0, "site_moments_μB": {"Mn": [4.16, -4.16]}, "with_spin_orbit": {"sizes_of_spin_moments_μB": {"Mn": 4.16}}, "without_it_on_the_same_k_points": {"sizes_of_spin_moments_μB": {"Mn": 4.16}}, "list_of_orders": [{"order": "spins opposed in all of the Mn–Mn pairs at 4.13 Å, all at 6.99 Å, none at 8.12 Å and none at 9.08 Å", "energy_meV_per_magnetic_atom": -3.7}, {"order": "the ground state's order (spins opposed in all of the Mn–Mn pairs at 4.13 Å, all at 6.99 Å, none at 8.12 Å and all at 9.08 Å)", "energy_meV_per_magnetic_atom": -3.7}, {"order": "spins opposed in all of the Mn–Mn pairs at 4.13 Å, none at 6.99 Å, all at 8.12 Å and all at 9.08 Å", "energy_meV_per_magnetic_atom": -3.5}, {"order": "spins opposed in all of the Mn–Mn pairs at 4.13 Å, none at 6.99 Å, all at 8.12 Å and none at 9.08 Å", "energy_meV_per_magnetic_atom": -3.5}, {"order": "parallel spins", "energy_meV_per_magnetic_atom": 0}]}, "structure": {"cell": {"a": 7.692, "b": 8.119, "c": 12.379, "alpha": 96.93, "beta": 105.54, "gamma": 107.49}, "sites": [["N", "2i", 0.0369, 0.1814, 0.2324], ["N", "2i", 0.2268, 0.8294, 0.643], ["N", "2i", 0.3333, 0.642, 0.8125], ["N", "2i", 0.3437, 0.1568, 0.795], ["H", "2i", 0.0206, 0.2481, 0.5054], ["H", "2i", 0.0249, 0.9518, 0.5899], ["H", "2i", 0.0665, 0.0666, 0.2277], ["H", "2i", 0.108, 0.2539, 0.1854], ["H", "2i", 0.1116, 0.4125, 0.3546], ["H", "2i", 0.1196, 0.554, 0.5923], ["H", "2i", 0.2107, 0.5339, 0.7957], ["H", "2i", 0.2531, 0.2815, 0.3984], ["H", "2i", 0.2302, 0.1989, 0.7941], ["H", "2i", 0.2557, 0.1908, 0.6264], ["H", "2i", 0.3013, 0.6569, 0.5349], ["H", "2i", 0.3519, 0.9724, 0.5333], ["H", "2i", 0.418, 0.5064, 0.6876], ["H", "2i", 0.4316, 0.6296, 0.8818], ["H", "2i", 0.4606, 0.2462, 0.8577], ["H", "2i", 0.4572, 0.2632, 0.2644], ["H", "2i", 0.5075, 0.2575, 0.6877], ["H", "2i", 0.5133, 0.9691, 0.6645], ["Mn", "2i", 0.2844, 0.896, 0.8439], ["Sn", "2i", 0.0999, 0.7088, 0.0974], ["C", "2i", 0.0283, 0.8177, 0.5859], ["C", "2i", 0.1068, 0.2762, 0.3532], ["C", "2i", 0.2569, 0.6619, 0.6122], ["C", "2i", 0.3712, 0.1567, 0.6809], ["C", "2i", 0.3723, 0.9789, 0.6254], ["C", "2i", 0.4013, 0.6335, 0.7121], ["Se", "2i", 0.0814, 0.7542, 0.2939], ["Se", "2i", 0.2349, 0.4567, 0.0574], ["Se", "2i", 0.2905, 0.9867, 0.0537]], "relaxed_in": "r²SCAN+rVV10", "starting_structure": "a measured one from the Crystallography Open Database"}, "ground_state": {"method": "r²SCAN+rVV10", "program": "dft", "energy_above_hull_meV_per_atom": 74}, "notes_on_the_results": {"notes": ["By their coarse meshes of k-points, the list's energies can be several meV off.", "Spins are opposed in all of the Mn–Mn pairs at 4.12 Å. The spins form alternating (001) layers, 3.6 to 8.0 Å apart.", "This is the lowest state found from 16 collinear starts. The list's distances and energies, per Mn, are from rougher runs with fewer k-points, on the structure relaxed from parallel spins. With the two compared states relaxed and with the full k-points, this state lies 3.7 meV per Mn below parallel spins. The list leaves out further states, from −3.4 up."]}}